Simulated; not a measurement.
{"material": "amorphous Si₆₃La₃₇ oxynitride with 22% N", "nominal_atomic_percent": {"La": 14.04, "N": 13.65, "O": 48.4, "Si": 23.91}, "how_its_cells_were_made": "The learned potential PET-MAD-S 1.6 cooled 6 melts of about 101 atoms (starting temperature 3700 to 4300 K) at 81 to 95 K/ps, with its pressure corrected to DFT's, to 45% of their starting temperature, and then to 300 K in a few ps. VASP, in r²SCAN+rVV10 without spin, then relaxed each glass's atoms and volume at 0 K. Springs kept the hot anions from pairing. So fast a quench leaves more disorder than a real glass has, and the composition may really crystallise or unmix.", "cell": "Number 1 of 6. One cell's values scatter about the glass's.", "atoms_in_the_cell": {"La": 14, "N": 14, "O": 48, "Si": 24}, "structure": {"method": "A learned potential's quench, last relaxed in r²SCAN+rVV10 by our DFT code.", "cubic_cell_side_angstrom": 11.117, "positions_angstrom": {"La": [[10.14, 8.34, 3.17], [4.64, 8.75, 6.25], [8.36, 5.18, 1.41], [2.57, 3.61, 5.08], [1.89, 10.94, 3.78], [3.72, 0.6, 0.53], [1.4, 4.82, 0.57], [7.13, 10.92, 9.94], [6.5, 7.25, 9.56], [10.99, 10.46, 7.86], [9.34, 5.76, 6.24], [6.27, 3.39, 4.26], [1.87, 6.44, 7.93], [9.73, 2.68, 9.91]], "N": [[9.98, 1.31, 6.16], [3.16, 2.37, 8.19], [4.66, 0.75, 6.51], [1.21, 4.12, 3.16], [9.21, 3.38, 7.42], [0.23, 6.46, 4.73], [1.74, 2.12, 10.69], [2.54, 10.58, 7.89], [10.79, 2.87, 1.27], [7.78, 7.39, 2.27], [3.13, 6.9, 5.31], [0.05, 9.12, 1.01], [5.76, 7.25, 4.62], [0.41, 2.01, 8.26]], "O": [[1.66, 0.93, 1.83], [9.9, 4.18, 3.61], [4.47, 4.82, 4.08], [3.32, 4.86, 7.1], [4.0, 10.28, 4.56], [7.19, 1.7, 6.4], [7.02, 3.1, 2.13], [8.67, 7.0, 10.22], [10.03, 4.91, 10.57], [2.15, 7.5, 0.95], [7.55, 7.23, 7.24], [10.6, 0.53, 0.2], [3.72, 8.09, 8.46], [8.63, 0.1, 4.04], [7.48, 5.29, 3.87], [2.1, 1.23, 5.86], [6.18, 0.67, 4.26], [9.62, 9.84, 9.83], [7.74, 2.27, 10.89], [4.0, 1.87, 3.99], [6.04, 0.71, 0.96], [1.72, 9.07, 9.88], [8.56, 7.48, 4.75], [5.36, 3.29, 6.95], [3.87, 7.08, 2.72], [1.68, 8.38, 3.54], [1.22, 8.31, 6.39], [8.69, 9.89, 1.22], [10.92, 10.31, 4.59], [4.83, 4.52, 9.23], [7.02, 9.63, 5.59], [6.7, 9.37, 8.12], [0.45, 3.9, 6.12], [6.77, 9.7, 2.89], [8.73, 0.89, 8.46], [10.7, 6.15, 2.13], [5.15, 2.96, 0.28], [6.56, 8.84, 0.19], [10.44, 6.28, 8.2], [4.22, 10.18, 10.06], [6.33, 5.36, 0.02], [5.94, 1.41, 8.83], [10.87, 1.62, 3.71], [1.59, 4.37, 9.25], [9.27, 9.33, 6.95], [3.2, 9.73, 1.93], [0.39, 6.96, 10.36], [3.61, 5.09, 0.37]], "Si": [[2.84, 8.21, 2.27], [10.8, 2.75, 6.93], [7.26, 6.94, 3.89], [7.76, 8.85, 6.95], [6.54, 2.24, 0.84], [10.05, 0.55, 4.66], [0.66, 1.58, 0.74], [4.64, 0.63, 4.81], [3.02, 0.9, 7.19], [4.96, 4.51, 10.89], [0.06, 5.35, 3.49], [7.37, 8.89, 1.58], [8.64, 1.8, 7.14], [7.18, 10.51, 4.21], [1.58, 7.49, 5.03], [3.13, 9.54, 9.06], [4.35, 6.46, 4.18], [4.13, 3.78, 7.96], [1.71, 2.72, 9.1], [10.95, 3.06, 2.92], [5.8, 1.71, 7.3], [1.05, 8.27, 0.02], [10.04, 10.08, 0.24], [10.06, 6.33, 9.78]]}}, "density": {"method": "The volume that VASP's r²SCAN+rVV10 gave after the learned potential's quench.", "known_error": "It was 4% from the measured density (root mean square) in 45 oxide glasses and dense films.", "g_per_cm3": 4.33}, "thermal_conductivity": {"method": "Calculated by the harmonic theory of Allen and Feldman, in r²SCAN+rVV10 without spin, by our plane-wave PAW DFT code. That relaxed the cell's atoms again at its volume, to 0.003 eV/Å, and found its force constants by perturbation theory, at 500 eV and Γ. They were interpolated to 4×4×4 wavevectors, with the long-ranged forces of the Born charges. A mode's diffusivity sums its couplings to the others by the heat flux, and we gave that sum's delta function a Gaussian's standard deviation of 1.3 meV, which is four spacings of the lower half of the modes. The modes have Bose–Einstein statistics, and the structure is frozen at every temperature. Anharmonicity, the long free paths of sound waves, any electrons' heat and a film's interfaces are left out.", "known_error": "It usually reads low, and it failed its check on films. For about 55 bulk oxide glasses at room temperature, it gave a median 0.8 of the measured value, and 0.65 to 1.1 for eight in ten. About a quarter of those were measured as diffusivities, which we multiplied by our own heat capacities. For 19 oxide and nitride films the median was 0.8 too, but that range was 0.5 to 1.6, and it predicted the changes between one laboratory's films no better than assuming none. In–Zn and In–Ga–Zn oxides read 0.45 to 0.75, and no oxide of Hf or Zr could be checked. Other temperatures are nearly unchecked, and the cold values can be much lower still, as Si₃N₄'s was at 100 K.", "at_300_k_w_per_m_k": 0.674, "along_x_y_and_z_at_300_k_w_per_m_k": [0.731, 0.618, 0.672], "by_temperature_w_per_m_k": {"100 K": 0.357, "150 K": 0.479, "200 K": 0.564, "250 K": 0.627, "300 K": 0.674, "400 K": 0.737, "500 K": 0.776, "600 K": 0.802}}, "dielectric_response": {"method": "Perturbation theory in r²SCAN+rVV10 by our DFT code, on a shifted 2×2×2 mesh, with the ions' part from the harmonic modes at Γ. One soft mode can dominate that part in a cell.", "known_error": "These weren't themselves checked against measurements. In 356 oxide cells both constants were a median 2% above those of a method in VASP, whose static constant erred by about 25% against measured oxides. That one was 1.6 to 1.8 times too high for five of nine films with much La or Zr, and only 0.4 to 0.6 of the four highest measured constants, those of Nb₂O₅, SrTa₂O₆, LaLuO₃ and a bismuth borate.", "electronic_dielectric_constant": 3.46, "static_dielectric_constant": 12.6, "mean_born_charges_e": {"La": 4.03, "N": -2.39, "O": -2.07, "Si": 3.19}}, "run_times": ["r²SCAN+rVV10 relaxation, perturbation theory with a field and Allen–Feldman sums in our DFT code (100 atoms): 563 s on 16 vCPUs (AMD EPYC)."]}